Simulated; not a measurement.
{"material": "amorphous La₂Hf₂O₇", "defect": "In in place of Hf", "method": "These results are calculated by density functional theory, in the hybrid HSE06 unless a key names another functional. The film is modelled by 6 periodic cells, with no surface, which were chosen from 8 for a low energy and a wide gap. First the learned potential PET-MAD-S 1.6 quenched them from the melt at about 80 K/ps, with springs to keep hot anions from pairing. r²SCAN then aged each by keeping whichever of over 100 local disturbances lowered it, and r²SCAN+rVV10 relaxed it to zero stress. Plain r²SCAN then relaxed its atoms once more. Each site is a random Hf atom of a cell. The film only relaxes about the defect, and isn't melted or annealed with it, so an impurity that was there during growth may be bonded otherwise. Our plane-wave PAW DFT code relaxed each charge at fixed volume and spin, first in r²SCAN (500 eV) from distorted starts and from the neighbouring charges' structures, and then in HSE06 (450 eV) from the best of those, at Γ. Spin–orbit coupling and zero-point motion are left out. Charged cells have Kumagai and Oba's correction, and vertical levels that of Gake et al., both in our own code, with the film's dielectric constants from perturbation theory in r²SCAN, at Γ in one to three of its cells.", "known_error": "In our tests, mostly on vacancies, H and main-group guests in oxides and nitrides, a site's thermodynamic level in HSE06 moved by 0.05 eV in VASP at the same structures (root mean square), by 0.2 in a cell four times as large, and by 0.2 with 60% more starts, which moved a mean of six sites by 0.1. Most hardly moved, and a few by 1 eV or more. Those starts moved HSE06's vertical levels by 0.4 eV, and formation energies in both HSE06 and r²SCAN by 0.2, apart from two sites in Si₃N₄. Where we compared them, HSE06's gaps of such cells lay from about 1.5 eV under measured ones (SiO₂ and AlN) to about 1 over (Nb₂O₅), so whether a level near an edge is in a real film's gap isn't settled.", "check_against_measurements": "In HSE06, eleven vertical levels in amorphous oxides were 0.9 eV from measured absorption, photoemission and detrapping energies (root mean square), which misses our bar of 0.6, though an absorption also has the attraction that these leave out. The error in a change was 1.2 eV, against 2.1 for predicting none. HSE06's thermodynamic levels in two silicate glasses failed against redox potentials in melts: under 80% of pairs were in order, and changes were worse than predicting none. A melt compensates each charge and these cells don't, and the errors follow the defect's charge, by about 1 eV for each unit.", "definitions": "A level is the Fermi level at which two relaxed charges are equal in energy, whatever barrier lies between them. A vertical level keeps the atoms of its first charge, and has no attraction between electron and hole. Each method's edges are its own highest filled and lowest empty levels of the same cell with nothing added. They can be tail states, and they and the film's own traps can lie on the miscoordinated atoms that a fast quench leaves. U is the level at which a charge gains an electron less that at which it loses one. It is given only at sites where every carrier is on or beside the defect, and the spin on the In changes in both steps with no bond between anions made or broken, so its mean needn't be the difference of the mean levels. A carrier counts as spread if under about half of it lies in a sphere of 15 atoms' volume. So small a cell can't hold a shallow, hydrogen-like state. A state with no unpaired electron is spin-restricted. Each method has its own state of each charge, which is the lowest that it found, except that one with a spread carrier has to be 0.7 eV lower to count, and one with a carrier trapped elsewhere 0.5 eV. Charges that weren't tried can be lower, as the film itself can trap further carriers. A bond is any contact within 0.45 Å of the covalent radii's sum that no third atom bridges at over 80°. Formation energies have the Fermi level at the method's own valence edge, and exchange atoms with tetragonal In and hcp Hf. They leave out what the glass itself gained, where undoing the defect shows a gain. If the In held all the change, its formal valence would be the charge plus 4.", "charges_tried": ["0", "−1", "−2", "−3"], "sites": 6, "levels": [{"charges": "0/−1", "above_valence_edge_in_hse06_ev": {"mean": 0.84, "standard_deviation": 0.26, "sites": 6}, "below_conduction_edge_in_hse06_ev": {"mean": 4.49, "standard_deviation": 0.21, "sites": 6}, "above_valence_edge_by_site_in_hse06_ev": [0.91, 0.5, 0.75, 1.24, 0.97, 0.67], "above_valence_edge_where_all_carriers_are_on_or_beside_the_defect_in_hse06_ev": {"mean": 0.83, "standard_deviation": 0.29, "sites": 5}, "above_valence_edge_in_r2scan_ev": {"mean": 0.26, "standard_deviation": 0.2, "sites": 6}, "notes_on_hse06": ["At 5 of the 6 sites the spin changes on the atoms beside the In, and hardly on the In itself.", "At 1 of the 6 sites a carrier lies mainly on the film's atoms beyond the defect's first neighbours at charge 0, in a trap that the film has anyway or that the defect made."]}, {"charges": "−1/−2", "above_valence_edge_in_hse06_ev": {"mean": 4.82, "standard_deviation": 0.36, "sites": 6}, "below_conduction_edge_in_hse06_ev": {"mean": 0.51, "standard_deviation": 0.35, "sites": 6}, "above_valence_edge_by_site_in_hse06_ev": [5.18, 4.56, 4.8, 4.61, 5.33, 4.43], "above_valence_edge_where_all_carriers_are_on_or_beside_the_defect_in_hse06_ev": {"mean": 4.87, "standard_deviation": 0.38, "sites": 5}, "above_valence_edge_in_r2scan_ev": {"mean": 4.02, "standard_deviation": 0.38, "sites": 6}, "notes_on_hse06": ["At 1 of the 6 sites a carrier lies mainly on the film's atoms beyond the defect's first neighbours at charge −2, in a trap that the film has anyway or that the defect made."]}, {"charges": "−2/−3", "above_valence_edge_in_hse06_ev": {"mean": 3.73, "standard_deviation": 0.52, "sites": 6}, "below_conduction_edge_in_hse06_ev": {"mean": 1.6, "standard_deviation": 0.56, "sites": 6}, "above_valence_edge_by_site_in_hse06_ev": [3.15, 4.62, 3.34, 3.86, 3.9, 3.53], "above_valence_edge_where_all_carriers_are_on_or_beside_the_defect_in_hse06_ev": {"mean": 3.56, "standard_deviation": 0.32, "sites": 5}, "above_valence_edge_in_r2scan_ev": {"mean": 2.96, "standard_deviation": 0.47, "sites": 6}, "notes_on_hse06": ["At 1 of the 6 sites a carrier lies mainly on the film's atoms beyond the defect's first neighbours at charge −2, in a trap that the film has anyway or that the defect made."]}, {"charges": "−1/−3", "above_valence_edge_in_hse06_ev": {"mean": 4.28, "standard_deviation": 0.27, "sites": 6}, "below_conduction_edge_in_hse06_ev": {"mean": 1.06, "standard_deviation": 0.29, "sites": 6}, "above_valence_edge_by_site_in_hse06_ev": [4.17, 4.59, 4.07, 4.24, 4.61, 3.98], "above_valence_edge_in_r2scan_ev": {"mean": 3.49, "standard_deviation": 0.26, "sites": 6}}], "vertical_levels": [{"from_charge": "0", "to_charge": "−1", "above_valence_edge_in_hse06_ev": {"mean": 2.4, "standard_deviation": 0.35, "sites": 5}, "below_conduction_edge_in_hse06_ev": {"mean": 2.95, "standard_deviation": 0.28, "sites": 5}, "above_valence_edge_by_site_in_hse06_ev": [null, 1.9, 2.44, 2.9, 2.44, 2.33], "notes_on_hse06": ["At 1 of the 6 sites there is no value, as a carrier lay away from the defect, the orbital nearest the gap wasn't the defect's, the changed state wasn't found on it, or a calculation failed. The mean leaves such sites out."]}, {"from_charge": "−1", "to_charge": "0", "above_valence_edge_in_hse06_ev": {"mean": -0.06, "sites": 1}, "below_conduction_edge_in_hse06_ev": {"mean": 5.46, "sites": 1}, "above_valence_edge_by_site_in_hse06_ev": [null, null, null, -0.06, null, null], "notes_on_hse06": ["At 5 of the 6 sites there is no value, as a carrier lay away from the defect, the orbital nearest the gap wasn't the defect's, the changed state wasn't found on it, or a calculation failed. The mean leaves such sites out.", "At 1 of the 6 sites it lies within the valence band."]}, {"from_charge": "−2", "to_charge": "−1", "above_valence_edge_in_hse06_ev": {"mean": 2.6, "standard_deviation": 0.51, "sites": 5}, "below_conduction_edge_in_hse06_ev": {"mean": 2.76, "standard_deviation": 0.44, "sites": 5}, "above_valence_edge_by_site_in_hse06_ev": [1.86, null, 2.7, 2.62, 3.29, 2.52], "notes_on_hse06": ["At 1 of the 6 sites there is no value, as a carrier lay away from the defect, the orbital nearest the gap wasn't the defect's, the changed state wasn't found on it, or a calculation failed. The mean leaves such sites out."]}, {"from_charge": "−2", "to_charge": "−3", "above_valence_edge_in_hse06_ev": {"mean": 4.95, "standard_deviation": 0.4, "sites": 5}, "below_conduction_edge_in_hse06_ev": {"mean": 0.41, "standard_deviation": 0.32, "sites": 5}, "above_valence_edge_by_site_in_hse06_ev": [4.39, null, 5.0, 5.01, 5.5, 4.86], "notes_on_hse06": ["At 1 of the 6 sites there is no value, as a carrier lay away from the defect, the orbital nearest the gap wasn't the defect's, the changed state wasn't found on it, or a calculation failed. The mean leaves such sites out.", "At 1 of the 6 sites it lies within the conduction band."]}, {"from_charge": "−3", "to_charge": "−2", "above_valence_edge_in_hse06_ev": {"mean": 2.15, "standard_deviation": 0.22, "sites": 6}, "below_conduction_edge_in_hse06_ev": {"mean": 3.19, "standard_deviation": 0.26, "sites": 6}, "above_valence_edge_by_site_in_hse06_ev": [1.92, 2.5, 2.0, 2.02, 2.28, 2.15]}], "u_by_charge_in_hse06_ev": {"−2": {"mean": -1.31, "standard_deviation": 0.5, "sites": 5}}, "states_in_hse06": [{"charge": "0", "sites_by_where_its_carriers_lie": {"on or beside the defect": 5, "some trapped elsewhere in the film": 1}, "sites_where_it_is_the_lowest_of_the_charges_tried_somewhere_in_the_gap": 6, "sites_by_unpaired_electrons": {"1": 6}, "sites_by_element_with_most_spin": {"O": 6}, "the_guests_spin_and_bonds_are_of": "the 5 of these sites with no carrier elsewhere", "spin_on_the_added_In_where_the_state_has_unpaired_electrons": {"mean": -0.01, "standard_deviation": 0.0, "sites": 5}, "bonds_of_the_added_In": {"O": {"mean_number": 6.2, "mean_length_angstrom": 2.19}}, "formation_energy_in_r2scan_ev": {"mean": 7.77, "standard_deviation": 0.14, "sites": 6}}, {"charge": "−1", "sites_where_it_is_the_lowest_of_the_charges_tried_somewhere_in_the_gap": 6, "sites_by_unpaired_electrons": {"0": 6}, "bonds_of_the_added_In": {"O": {"mean_number": 6.0, "mean_length_angstrom": 2.19}}, "formation_energy_in_r2scan_ev": {"mean": 8.03, "standard_deviation": 0.18, "sites": 6}}, {"charge": "−2", "sites_by_where_its_carriers_lie": {"on or beside the defect": 5, "some trapped elsewhere in the film": 1}, "sites_where_it_is_the_lowest_of_the_charges_tried_somewhere_in_the_gap": 1, "sites_by_unpaired_electrons": {"1": 6}, "sites_by_element_with_most_spin": {"In": 5, "La": 1}, "the_guests_spin_and_bonds_are_of": "the 5 of these sites with no carrier elsewhere", "spin_on_the_added_In_where_the_state_has_unpaired_electrons": {"mean": 0.43, "standard_deviation": 0.04, "sites": 5}, "bonds_of_the_added_In": {"O": {"mean_number": 4.2, "mean_length_angstrom": 2.24}, "La": {"mean_number": 0.2, "mean_length_angstrom": 3.37}}, "formation_energy_in_r2scan_ev": {"mean": 12.05, "standard_deviation": 0.43, "sites": 6}}, {"charge": "−3", "sites_by_where_its_carriers_lie": {"on or beside the defect": 6}, "sites_where_it_is_the_lowest_of_the_charges_tried_somewhere_in_the_gap": 6, "sites_by_unpaired_electrons": {"0": 6}, "bonds_of_the_added_In": {"O": {"mean_number": 3.5, "mean_length_angstrom": 2.28}, "La": {"mean_number": 0.8, "mean_length_angstrom": 3.39}, "Hf": {"mean_number": 0.2, "mean_length_angstrom": 3.14}}, "formation_energy_in_r2scan_ev": {"mean": 15.01, "standard_deviation": 0.59, "sites": 6}}], "film": {"cells": 6, "atoms_in_a_cell": {"Hf": 20, "La": 20, "O": 70}, "atoms_of_all_its_cells_by_number_of_bonds_in_r2scan": {"Hf": {"5": 11, "6": 97, "7": 12}, "La": {"5": 4, "6": 22, "7": 49, "8": 41, "9": 4}, "O": {"2": 1, "3": 117, "4": 283, "5": 19}}, "density_in_r2scan_rvv10_g_per_cm3": 7.65, "static_dielectric_constant_in_r2scan": 21.95, "electronic_dielectric_constant_in_r2scan": 4.19, "gap_in_hse06_ev": 5.33, "gap_in_r2scan_ev": 4.24, "cells_found_to_trap_one_hole_stably_with_nothing_added_in_hse06": "6 of 6", "level_of_that_hole_above_valence_edge_in_hse06_ev": {"mean": 0.78, "standard_deviation": 0.09, "sites": 6}, "cells_found_to_trap_one_electron_stably_with_nothing_added_in_hse06": "6 of 6", "level_of_that_electron_above_valence_edge_in_hse06_ev": {"mean": 4.6, "standard_deviation": 0.2, "sites": 6}}, "run_times": ["a batch of r²SCAN relaxations in our DFT code, 108 runs (110 atoms): 16 to 1,311 s each on 16 vCPUs (AMD EPYC, Intel Xeon).", "a batch of HSE06 relaxations in our DFT code, 40 runs (110 atoms): 57 to 2,193 s each on 16 vCPUs (AMD EPYC).", "a batch of HSE06 single points in our DFT code, 6 runs (110 atoms): 235 to 468 s each on 16 vCPUs (AMD EPYC)."]}